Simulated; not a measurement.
{"material": "amorphous B₀.₇La₀.₃O₁.₅ on 4H-SiC", "family": "amorphous insulators on GaN and silicon carbide", "design": {"channel": "4H-SiC", "host": "B", "guest": "La", "share": 0.3, "nitrogen": 0}, "what": "one periodic stack of amorphous B₀.₇La₀.₃O₁.₅ and 4H-SiC(0001), with two interfaces", "formula": "La13B31C120H24O78Si120", "method": "Quenched from the melt with the learned potential PET-MAD, and partly relaxed in r²SCAN with the channel's inner planes held. The barriers use this stack's line-up, HSE06 edges for the channel, and dielectric-dependent PBE0 edges for the vibrating glass. The channel is two mirrored halves, whose backs are capped with hydrogen and face each other across a gap.", "check_against_measurements": {"summary": "Barriers for holes were compared with 18 photoemission values from three groups, mostly of simple oxides on GaN. A change of insulator within one group's values was 0.63 eV off, against 1.03 eV for predicting no change, but among the metal oxides alone it was hardly better than predicting no change. Barriers for electrons failed the same check (1.6 eV off, no better than no change), and oxynitrides, the interface's own dipole and the other properties are unchecked.", "properties": {"barrier for holes": {"bar": "missed, with an error in a change of 0.63 eV, where 0.5 was allowed and predicting no change gives 1.03", "least_change_taken_as_resolved": "0.65 eV"}}, "failed": {"barrier for electrons": "an error in a change of 1.63 eV, against a bar of 0.50 and 1.60 for predicting no change"}}, "known_limit": "Against 12 measured cases on GaN and SiC, ten of this method's conduction edges were within about 0.8 eV, as often high as low. MgO's was about 3 eV too low, and that of an oxide of Al and Ti 1.5 eV too high. So a change in the barrier for electrons between insulators was no better than predicting none.", "caveats": ["By our own rule, a cell is partly crystallised if its cations' strongest Bragg peak is over half a perfect crystal's. Glassy ones have 0.15 to 0.4 of it, and some lie between.", "The hybrid's gaps of these glasses can miss those of real films by about 2 eV either way. Silica's is 9.9 eV against a measured 8.9 (Afanas'ev and Stesmans, 2000), and MgO's barriers on GaN are 2.3 eV for holes and 0.1 for electrons, against a measured 1.2 and 2.8 (Supardan and colleagues, 2019)."], "quench_ps": 13.8, "partly_crystallised": false, "strongest_bragg_peak_of_the_cations": 0.164, "barriers_ev": {"electrons": 2.408, "holes": 2.05}, "r2scan_gap_at_one_k_point_ev": 2.282, "largest_force_left_ev_angstrom": 0.66, "structure_from_learned_potential": {"lattice_angstrom": [[9.228, 5.328, 0.0], [-9.228, 5.328, 0.0], [0.0, 0.0, 45.616]], "sites_fractional": [["Si", 0.0019, 0.5046, 0.6027], ["Si", 0.1652, 0.8361, 0.6001], ["Si", 0.0038, 0.9981, 0.6009], ["Si", 0.1665, 0.3337, 0.6005], ["Si", 0.3351, 0.6713, 0.5989], ["Si", 0.3395, 0.1731, 0.5993], ["Si", 0.5057, 0.5049, 0.6001], ["Si", 0.6576, 0.8318, 0.6012], ["Si", 0.5053, 0.0058, 0.5991], ["Si", 0.662, 0.3332, 0.5996], ["Si", 0.8265, 0.6665, 0.6006], ["Si", 0.8288, 0.1669, 0.6007], ["C", 0.1674, 0.6702, 0.587], ["C", 0.3347, 0.0025, 0.5873], ["C", 0.168, 0.1677, 0.5874], ["C", 0.3341, 0.5009, 0.5878], ["C", 0.4996, 0.8375, 0.5854], ["C", 0.5008, 0.3382, 0.5854], ["C", 0.6654, 0.6713, 0.586], ["C", 0.8331, 0.9989, 0.5893], ["C", 0.6679, 0.1709, 0.5854], ["C", 0.8317, 0.5008, 0.5883], ["C", 0.9969, 0.8307, 0.5867], ["C", 0.9993, 0.3339, 0.5884], ["Si", 0.1665, 0.6674, 0.5456], ["Si", 0.3336, 0.0002, 0.5454], ["Si", 0.1668, 0.1669, 0.5455], ["Si", 0.3334, 0.4998, 0.5456], ["Si", 0.5001, 0.8341, 0.5448], ["Si", 0.5003, 0.3344, 0.5447], ["Si", 0.6665, 0.6677, 0.5451], ["Si", 0.8331, 0.9993, 0.5463], ["Si", 0.6671, 0.1677, 0.5448], ["Si", 0.8332, 0.5001, 0.5461], ["Si", 0.9989, 0.8324, 0.5454], ["Si", 0.9996, 0.3335, 0.5461], ["C", 0.1667, 0.5, 0.5319], ["C", 0.3333, 0.8333, 0.5319], ["C", 0.1667, 1.0, 0.5319], ["C", 0.3333, 0.3333, 0.5319], ["C", 0.5, 0.6667, 0.5319], ["C", 0.5, 0.1667, 0.5319], ["C", 0.6667, 0.5, 0.5319], ["C", 0.8333, 0.8333, 0.5319], ["C", 0.6667, 1.0, 0.5319], ["C", 0.8333, 0.3333, 0.5319], ["C", 0.0, 0.6667, 0.5319], ["C", 0.0, 0.1667, 0.5319], ["Si", 0.1667, 0.5, 0.4904], ["Si", 0.3333, 0.8333, 0.4904], ["Si", 0.1667, 1.0, 0.4904], ["Si", 0.3333, 0.3333, 0.4904], ["Si", 0.5, 0.6667, 0.4904], ["Si", 0.5, 0.1667, 0.4904], ["Si", 0.6667, 0.5, 0.4904], ["Si", 0.8333, 0.8333, 0.4904], ["Si", 0.6667, 1.0, 0.4904], ["Si", 0.8333, 0.3333, 0.4904], ["Si", 0.0, 0.6667, 0.4904], ["Si", 0.0, 0.1667, 0.4904], ["C", 0.1667, 0.6667, 0.4765], ["C", 0.3333, 0.0, 0.4765], ["C", 0.1667, 0.1667, 0.4765], ["C", 0.3333, 0.5, 0.4765], ["C", 0.5, 0.8333, 0.4765], ["C", 0.5, 0.3333, 0.4765], ["C", 0.6667, 0.6667, 0.4765], ["C", 0.8333, 0.0, 0.4765], ["C", 0.6667, 0.1667, 0.4765], ["C", 0.8333, 0.5, 0.4765], ["C", 0.0, 0.8333, 0.4765], ["C", 0.0, 0.3333, 0.4765], ["Si", 0.1667, 0.6667, 0.4352], ["Si", 0.3333, 0.0, 0.4352], ["Si", 0.1667, 0.1667, 0.4352], ["Si", 0.3333, 0.5, 0.4352], ["Si", 0.5, 0.8333, 0.4352], ["Si", 0.5, 0.3333, 0.4352], ["Si", 0.6667, 0.6667, 0.4352], ["Si", 0.8333, 0.0, 0.4352], ["Si", 0.6667, 0.1667, 0.4352], ["Si", 0.8333, 0.5, 0.4352], ["Si", 0.0, 0.8333, 0.4352], ["Si", 0.0, 0.3333, 0.4352], ["C", 1.0, 0.5, 0.4215], ["C", 0.1667, 0.8333, 0.4215], ["C", 0.0, 0.0, 0.4215], ["C", 0.1667, 0.3333, 0.4215], ["C", 0.3333, 0.6667, 0.4215], ["C", 0.3333, 0.1667, 0.4215], ["C", 0.5, 0.5, 0.4215], ["C", 0.6667, 0.8333, 0.4215], ["C", 0.5, 1.0, 0.4215], ["C", 0.6667, 0.3333, 0.4215], ["C", 0.8333, 0.6667, 0.4215], ["C", 0.8333, 0.1667, 0.4215], ["Si", 1.0, 0.5, 0.38], ["Si", 0.1667, 0.8333, 0.38], ["Si", 0.0, 0.0, 0.38], ["Si", 0.1667, 0.3333, 0.38], ["Si", 0.3333, 0.6667, 0.38], ["Si", 0.3333, 0.1667, 0.38], ["Si", 0.5, 0.5, 0.38], ["Si", 0.6667, 0.8333, 0.38], ["Si", 0.5, 1.0, 0.38], ["Si", 0.6667, 0.3333, 0.38], ["Si", 0.8333, 0.6667, 0.38], ["Si", 0.8333, 0.1667, 0.38], ["C", 0.1667, 0.6667, 0.3661], ["C", 0.3333, 0.0, 0.3661], ["C", 0.1667, 0.1667, 0.3661], ["C", 0.3333, 0.5, 0.3661], ["C", 0.5, 0.8333, 0.3661], ["C", 0.5, 0.3333, 0.3661], ["C", 0.6667, 0.6667, 0.3661], ["C", 0.8333, 0.0, 0.3661], ["C", 0.6667, 0.1667, 0.3661], ["C", 0.8333, 0.5, 0.3661], ["C", 0.0, 0.8333, 0.3661], ["C", 0.0, 0.3333, 0.3661], ["H", 0.1667, 0.6667, 0.3427], ["H", 0.3333, 0.0, 0.3427], ["H", 0.1667, 0.1667, 0.3427], ["H", 0.3333, 0.5, 0.3427], ["H", 0.5, 0.8333, 0.3427], ["H", 0.5, 0.3333, 0.3427], ["H", 0.6667, 0.6667, 0.3427], ["H", 0.8333, 0.0, 0.3427], ["H", 0.6667, 0.1667, 0.3427], ["H", 0.8333, 0.5, 0.3427], ["H", 0.0, 0.8333, 0.3427], ["H", 0.0, 0.3333, 0.3427], ["Si", 0.0023, 0.5033, 0.0029], ["Si", 0.1702, 0.8421, 0.9996], ["Si", 0.9976, 0.0061, 0.9989], ["Si", 0.1638, 0.3315, 0.0004], ["Si", 0.326, 0.6658, 0.0019], ["Si", 0.3319, 0.1628, 0.9994], ["Si", 0.4958, 0.5007, 0.997], ["Si", 0.6661, 0.8303, 0.9974], ["Si", 0.5032, 0.0036, 0.9985], ["Si", 0.6694, 0.3358, 0.0012], ["Si", 0.8282, 0.6586, 0.9988], ["Si", 0.8376, 0.169, 0.0002], ["C", 0.1653, 0.6734, 0.0151], ["C", 0.3363, 0.0016, 0.0142], ["C", 0.1669, 0.1663, 0.0136], ["C", 0.3304, 0.4994, 0.0132], ["C", 0.4991, 0.8326, 0.012], ["C", 0.4985, 0.3336, 0.0119], ["C", 0.6647, 0.6639, 0.0124], ["C", 0.8303, 0.9991, 0.0134], ["C", 0.6697, 0.1685, 0.0132], ["C", 0.8341, 0.5004, 0.015], ["C", 0.9965, 0.8342, 0.0107], ["C", 0.0007, 0.3349, 0.0148], ["Si", 0.1668, 0.6686, 0.056], ["Si", 0.3341, 0.0002, 0.0552], ["Si", 0.1667, 0.1664, 0.0551], ["Si", 0.3331, 0.4996, 0.055], ["Si", 0.5003, 0.8335, 0.0545], ["Si", 0.4994, 0.3336, 0.0545], ["Si", 0.6662, 0.6661, 0.0543], ["Si", 0.8325, 0.9994, 0.0549], ["Si", 0.6673, 0.1668, 0.055], ["Si", 0.8332, 0.5002, 0.0559], ["Si", 0.9989, 0.8336, 0.0543], ["Si", 1.0, 0.3332, 0.0558], ["C", 0.1667, 0.5, 0.0689], ["C", 0.3333, 0.8333, 0.0689], ["C", 0.1667, 1.0, 0.0689], ["C", 0.3333, 0.3333, 0.0689], ["C", 0.5, 0.6667, 0.0689], ["C", 0.5, 0.1667, 0.0689], ["C", 0.6667, 0.5, 0.0689], ["C", 0.8333, 0.8333, 0.0689], ["C", 0.6667, 1.0, 0.0689], ["C", 0.8333, 0.3333, 0.0689], ["C", 0.0, 0.6667, 0.0689], ["C", 0.0, 0.1667, 0.0689], ["Si", 0.1667, 0.5, 0.1104], ["Si", 0.3333, 0.8333, 0.1104], ["Si", 0.1667, 1.0, 0.1104], ["Si", 0.3333, 0.3333, 0.1104], ["Si", 0.5, 0.6667, 0.1104], ["Si", 0.5, 0.1667, 0.1104], ["Si", 0.6667, 0.5, 0.1104], ["Si", 0.8333, 0.8333, 0.1104], ["Si", 0.6667, 1.0, 0.1104], ["Si", 0.8333, 0.3333, 0.1104], ["Si", 0.0, 0.6667, 0.1104], ["Si", 0.0, 0.1667, 0.1104], ["C", 0.1667, 0.6667, 0.1242], ["C", 0.3333, 0.0, 0.1242], ["C", 0.1667, 0.1667, 0.1242], ["C", 0.3333, 0.5, 0.1242], ["C", 0.5, 0.8333, 0.1242], ["C", 0.5, 0.3333, 0.1242], ["C", 0.6667, 0.6667, 0.1242], ["C", 0.8333, 0.0, 0.1242], ["C", 0.6667, 0.1667, 0.1242], ["C", 0.8333, 0.5, 0.1242], ["C", 0.0, 0.8333, 0.1242], ["C", 0.0, 0.3333, 0.1242], ["Si", 0.1667, 0.6667, 0.1656], ["Si", 0.3333, 0.0, 0.1656], ["Si", 0.1667, 0.1667, 0.1656], ["Si", 0.3333, 0.5, 0.1656], ["Si", 0.5, 0.8333, 0.1656], ["Si", 0.5, 0.3333, 0.1656], ["Si", 0.6667, 0.6667, 0.1656], ["Si", 0.8333, 0.0, 0.1656], ["Si", 0.6667, 0.1667, 0.1656], ["Si", 0.8333, 0.5, 0.1656], ["Si", 0.0, 0.8333, 0.1656], ["Si", 0.0, 0.3333, 0.1656], ["C", 1.0, 0.5, 0.1793], ["C", 0.1667, 0.8333, 0.1793], ["C", 0.0, 0.0, 0.1793], ["C", 0.1667, 0.3333, 0.1793], ["C", 0.3333, 0.6667, 0.1793], ["C", 0.3333, 0.1667, 0.1793], ["C", 0.5, 0.5, 0.1793], ["C", 0.6667, 0.8333, 0.1793], ["C", 0.5, 1.0, 0.1793], ["C", 0.6667, 0.3333, 0.1793], ["C", 0.8333, 0.6667, 0.1793], ["C", 0.8333, 0.1667, 0.1793], ["Si", 1.0, 0.5, 0.2208], ["Si", 0.1667, 0.8333, 0.2208], ["Si", 0.0, 0.0, 0.2208], ["Si", 0.1667, 0.3333, 0.2208], ["Si", 0.3333, 0.6667, 0.2208], ["Si", 0.3333, 0.1667, 0.2208], ["Si", 0.5, 0.5, 0.2208], ["Si", 0.6667, 0.8333, 0.2208], ["Si", 0.5, 1.0, 0.2208], ["Si", 0.6667, 0.3333, 0.2208], ["Si", 0.8333, 0.6667, 0.2208], ["Si", 0.8333, 0.1667, 0.2208], ["C", 0.1667, 0.6667, 0.2346], ["C", 0.3333, 0.0, 0.2346], ["C", 0.1667, 0.1667, 0.2346], ["C", 0.3333, 0.5, 0.2346], ["C", 0.5, 0.8333, 0.2346], ["C", 0.5, 0.3333, 0.2346], ["C", 0.6667, 0.6667, 0.2346], ["C", 0.8333, 0.0, 0.2346], ["C", 0.6667, 0.1667, 0.2346], ["C", 0.8333, 0.5, 0.2346], ["C", 0.0, 0.8333, 0.2346], ["C", 0.0, 0.3333, 0.2346], ["H", 0.1667, 0.6667, 0.2581], ["H", 0.3333, 0.0, 0.2581], ["H", 0.1667, 0.1667, 0.2581], ["H", 0.3333, 0.5, 0.2581], ["H", 0.5, 0.8333, 0.2581], ["H", 0.5, 0.3333, 0.2581], ["H", 0.6667, 0.6667, 0.2581], ["H", 0.8333, 0.0, 0.2581], ["H", 0.6667, 0.1667, 0.2581], ["H", 0.8333, 0.5, 0.2581], ["H", 0.0, 0.8333, 0.2581], ["H", 0.0, 0.3333, 0.2581], ["O", 0.7983, 0.6664, 0.6364], ["La", 0.4533, 0.9195, 0.8316], ["O", 0.8977, 0.7643, 0.9026], ["O", 0.2899, 0.1535, 0.7838], ["O", 0.0186, 0.519, 0.9669], ["O", 0.3365, 0.4403, 0.7994], ["B", 0.1651, 0.1567, 0.7814], ["O", 0.9331, 0.5945, 0.857], ["O", 0.4152, 0.5638, 0.7533], ["O", 0.9975, 0.0409, 0.9631], ["B", 0.3191, 0.2177, 0.8586], ["O", 0.9383, 0.2877, 0.8866], ["B", 0.8709, 0.5917, 0.8308], ["O", 0.9201, 0.3366, 0.7388], ["O", 0.8718, 0.8155, 0.704], ["B", 0.9846, 0.3591, 0.7146], ["B", 0.1927, 0.2869, 0.6625], ["O", 0.6281, 0.3122, 0.6354], ["B", 0.7782, 0.4872, 0.9495], ["B", 0.0988, 0.708, 0.8019], ["B", 0.1463, 0.5907, 0.952], ["O", 0.1706, 0.331, 0.6372], ["O", 0.3466, 0.7465, 0.8809], ["O", 0.5336, 0.0241, 0.6349], ["O", 0.5597, 0.8753, 0.911], ["O", 0.0201, 0.5221, 0.6371], ["O", 0.4565, 0.7942, 0.6785], ["O", 0.5058, 0.8896, 0.782], ["O", 0.4679, 0.3747, 0.7428], ["B", 0.1624, 0.8462, 0.7513], ["O", 0.4367, 0.3495, 0.8536], ["O", 0.1883, 0.8699, 0.9631], ["O", 0.3648, 0.1881, 0.6351], ["O", 0.2893, 0.9976, 0.9193], ["La", 0.5288, 0.3555, 0.7984], ["O", 0.8126, 0.8376, 0.8148], ["B", 0.0551, 0.2926, 0.9018], ["B", 0.5869, 0.7202, 0.8603], ["B", 0.0687, 0.1049, 0.8342], ["O", 0.241, 0.6512, 0.7294], ["O", 0.3197, 0.1342, 0.9634], ["O", 0.6529, 0.6379, 0.6791], ["B", 0.666, 0.1035, 0.65], ["O", 0.516, 0.0242, 0.9633], ["La", 0.9293, 0.2456, 0.7852], ["O", 0.2845, 0.6481, 0.9661], ["O", 0.2026, 0.5363, 0.7768], ["O", 0.6516, 0.7732, 0.7208], ["B", 0.0097, 0.183, 0.9538], ["B", 0.1966, 0.6306, 0.7567], ["O", 0.5352, 0.1211, 0.722], ["B", 0.5676, 0.1573, 0.6944], ["La", 0.0889, 0.7433, 0.8939], ["B", 0.3211, 0.5107, 0.7764], ["O", 0.5426, 0.6144, 0.8818], ["O", 0.0485, 0.3894, 0.6904], ["B", 0.3958, 0.0944, 0.8959], ["O", 0.6426, 0.5821, 0.7665], ["B", 0.916, 0.3092, 0.8573], ["O", 0.6943, 0.3554, 0.965], ["O", 0.0996, 0.9241, 0.681], ["B", 0.4953, 0.2393, 0.6496], ["La", 0.6733, 0.4687, 0.88], ["O", 0.7237, 0.5295, 0.8294], ["B", 0.2728, 0.0049, 0.949], ["La", 0.5011, 0.876, 0.7293], ["La", 0.6675, 0.1628, 0.927], ["La", 0.1651, 0.6396, 0.6775], ["B", 0.6536, 0.9771, 0.7863], ["O", 0.2818, 0.9122, 0.7352], ["O", 0.5359, 0.519, 0.6358], ["O", 0.9567, 0.0146, 0.8514], ["La", 0.8258, 0.8227, 0.765], ["O", 0.4806, 0.5041, 0.9617], ["O", 0.0034, 0.1783, 0.922], ["O", 0.2213, 0.2489, 0.6853], ["O", 0.1366, 0.3105, 0.9646], ["La", 0.4008, 0.5984, 0.9257], ["O", 0.5143, 0.2294, 0.9043], ["B", 0.9849, 0.7972, 0.6948], ["O", 0.3531, 0.6857, 0.6347], ["O", 0.746, 0.0047, 0.7628], ["O", 0.4895, 0.2112, 0.6789], ["O", 0.5017, 0.7117, 0.8376], ["O", 0.1947, 0.21, 0.8463], ["O", 0.9535, 0.65, 0.8049], ["O", 0.797, 0.153, 0.6362], ["O", 0.1192, 0.1935, 0.7569], ["O", 0.6642, 0.1293, 0.679], ["O", 0.8671, 0.177, 0.9639], ["O", 0.1954, 0.3886, 0.8965], ["La", 0.8148, 0.8948, 0.9198], ["O", 0.7726, 0.2731, 0.8525], ["B", 0.8281, 0.8948, 0.8408], ["O", 0.0557, 0.1043, 0.8043], ["B", 0.452, 0.8691, 0.8941], ["O", 0.5493, 0.176, 0.8271], ["O", 0.7081, 0.0427, 0.8125], ["O", 0.8173, 0.6196, 0.9629], ["O", 0.616, 0.8161, 0.6368], ["O", 0.8035, 0.4668, 0.9216], ["B", 0.5144, 0.5116, 0.7519], ["B", 0.0975, 0.926, 0.6512], ["B", 0.698, 0.2488, 0.8252], ["O", 0.1567, 0.8525, 0.6363], ["O", 0.4638, 0.0021, 0.8852], ["O", 0.2044, 0.7585, 0.821], ["O", 0.6706, 0.8228, 0.962], ["O", 0.0642, 0.8873, 0.7537], ["O", 0.1394, 0.7168, 0.7694], ["B", 0.482, 0.7701, 0.6513], ["O", 0.7637, 0.318, 0.8], ["O", 0.7261, 0.8404, 0.8635], ["La", 0.2851, 0.4863, 0.8478], ["O", 0.9922, 0.6786, 0.6973], ["B", 0.6654, 0.61, 0.6509], ["La", 0.294, 0.147, 0.7275], ["B", 0.7222, 0.7411, 0.7009], ["O", 0.0342, 0.9933, 0.6364], ["O", 0.3049, 0.0981, 0.8722], ["O", 0.1547, 0.6035, 0.9231], ["O", 0.0183, 0.3488, 0.8363]]}, "structure_after_r2scan": {"lattice_angstrom": [[9.228, 5.328, 0.0], [-9.228, 5.328, 0.0], [0.0, 0.0, 45.616]], "sites_fractional": [["Si", 0.0024, 0.5027, 0.6035], ["Si", 0.165, 0.8343, 0.5998], ["Si", 0.0032, 0.9965, 0.6013], ["Si", 0.1666, 0.3315, 0.6027], ["Si", 0.3351, 0.6693, 0.5993], ["Si", 0.338, 0.1702, 0.6], ["Si", 0.5036, 0.5017, 0.5999], ["Si", 0.6579, 0.8296, 0.6013], ["Si", 0.505, 0.0036, 0.5994], ["Si", 0.6613, 0.3309, 0.6004], ["Si", 0.8257, 0.6643, 0.601], ["Si", 0.8296, 0.1659, 0.601], ["C", 0.1673, 0.6684, 0.5873], ["C", 0.3346, 0.0007, 0.5874], ["C", 0.1674, 0.166, 0.5879], ["C", 0.3329, 0.4989, 0.5881], ["C", 0.4995, 0.8356, 0.5856], ["C", 0.4999, 0.3352, 0.5857], ["C", 0.6649, 0.6691, 0.586], ["C", 0.8329, 0.9976, 0.5895], ["C", 0.6678, 0.1694, 0.5857], ["C", 0.8316, 0.4989, 0.5888], ["C", 0.9961, 0.829, 0.5868], ["C", 0.9998, 0.3326, 0.5889], ["Si", 0.1665, 0.6669, 0.5458], ["Si", 0.3337, 0.9999, 0.5456], ["Si", 0.1668, 0.1668, 0.546], ["Si", 0.333, 0.4992, 0.546], ["Si", 0.5, 0.8338, 0.545], ["Si", 0.5, 0.3338, 0.545], ["Si", 0.6664, 0.6674, 0.5453], ["Si", 0.8332, 0.9991, 0.5464], ["Si", 0.6671, 0.1676, 0.5451], ["Si", 0.833, 0.4995, 0.5464], ["Si", 0.9986, 0.8319, 0.5455], ["Si", 0.9998, 0.3332, 0.5466], ["C", 0.1667, 0.5, 0.5319], ["C", 0.3333, 0.8333, 0.5319], ["C", 0.1667, 1.0, 0.5319], ["C", 0.3333, 0.3333, 0.5319], ["C", 0.5, 0.6667, 0.5319], ["C", 0.5, 0.1667, 0.5319], ["C", 0.6667, 0.5, 0.5319], ["C", 0.8333, 0.8333, 0.5319], ["C", 0.6667, 1.0, 0.5319], ["C", 0.8333, 0.3333, 0.5319], ["C", 0.0, 0.6667, 0.5319], ["C", 0.0, 0.1667, 0.5319], ["Si", 0.1667, 0.5, 0.4904], ["Si", 0.3333, 0.8333, 0.4904], ["Si", 0.1667, 1.0, 0.4904], ["Si", 0.3333, 0.3333, 0.4904], ["Si", 0.5, 0.6667, 0.4904], ["Si", 0.5, 0.1667, 0.4904], ["Si", 0.6667, 0.5, 0.4904], ["Si", 0.8333, 0.8333, 0.4904], ["Si", 0.6667, 1.0, 0.4904], ["Si", 0.8333, 0.3333, 0.4904], ["Si", 0.0, 0.6667, 0.4904], ["Si", 0.0, 0.1667, 0.4904], ["C", 0.1667, 0.6667, 0.4765], ["C", 0.3333, 0.0, 0.4765], ["C", 0.1667, 0.1667, 0.4765], ["C", 0.3333, 0.5, 0.4765], ["C", 0.5, 0.8333, 0.4765], ["C", 0.5, 0.3333, 0.4765], ["C", 0.6667, 0.6667, 0.4765], ["C", 0.8333, 0.0, 0.4765], ["C", 0.6667, 0.1667, 0.4765], ["C", 0.8333, 0.5, 0.4765], ["C", 0.0, 0.8333, 0.4765], ["C", 0.0, 0.3333, 0.4765], ["Si", 0.1667, 0.6667, 0.4352], ["Si", 0.3333, 0.0, 0.4352], ["Si", 0.1667, 0.1667, 0.4352], ["Si", 0.3333, 0.5, 0.4352], ["Si", 0.5, 0.8333, 0.4352], ["Si", 0.5, 0.3333, 0.4352], ["Si", 0.6667, 0.6667, 0.4352], ["Si", 0.8333, 0.0, 0.4352], ["Si", 0.6667, 0.1667, 0.4352], ["Si", 0.8333, 0.5, 0.4352], ["Si", 0.0, 0.8333, 0.4352], ["Si", 0.0, 0.3333, 0.4352], ["C", 1.0, 0.5, 0.4215], ["C", 0.1667, 0.8333, 0.4215], ["C", 0.0, 0.0, 0.4215], ["C", 0.1667, 0.3333, 0.4215], ["C", 0.3333, 0.6667, 0.4215], ["C", 0.3333, 0.1667, 0.4215], ["C", 0.5, 0.5, 0.4215], ["C", 0.6667, 0.8333, 0.4215], ["C", 0.5, 1.0, 0.4215], ["C", 0.6667, 0.3333, 0.4215], ["C", 0.8333, 0.6667, 0.4215], ["C", 0.8333, 0.1667, 0.4215], ["Si", 1.0, 0.5, 0.38], ["Si", 0.1667, 0.8333, 0.38], ["Si", 0.0, 0.0, 0.38], ["Si", 0.1667, 0.3333, 0.38], ["Si", 0.3333, 0.6667, 0.38], ["Si", 0.3333, 0.1667, 0.38], ["Si", 0.5, 0.5, 0.38], ["Si", 0.6667, 0.8333, 0.38], ["Si", 0.5, 1.0, 0.38], ["Si", 0.6667, 0.3333, 0.38], ["Si", 0.8333, 0.6667, 0.38], ["Si", 0.8333, 0.1667, 0.38], ["C", 0.1667, 0.6667, 0.3661], ["C", 0.3333, 0.0, 0.3661], ["C", 0.1667, 0.1667, 0.3661], ["C", 0.3333, 0.5, 0.3661], ["C", 0.5, 0.8333, 0.3661], ["C", 0.5, 0.3333, 0.3661], ["C", 0.6667, 0.6667, 0.3661], ["C", 0.8333, 0.0, 0.3661], ["C", 0.6667, 0.1667, 0.3661], ["C", 0.8333, 0.5, 0.3661], ["C", 0.0, 0.8333, 0.3661], ["C", 0.0, 0.3333, 0.3661], ["H", 0.1667, 0.6667, 0.3427], ["H", 0.3333, 0.0, 0.3427], ["H", 0.1667, 0.1667, 0.3427], ["H", 0.3333, 0.5, 0.3427], ["H", 0.5, 0.8333, 0.3427], ["H", 0.5, 0.3333, 0.3427], ["H", 0.6667, 0.6667, 0.3427], ["H", 0.8333, 0.0, 0.3427], ["H", 0.6667, 0.1667, 0.3427], ["H", 0.8333, 0.5, 0.3427], ["H", 0.0, 0.8333, 0.3427], ["H", 0.0, 0.3333, 0.3427], ["Si", 0.0026, 0.5028, 0.0027], ["Si", 0.1713, 0.8396, 0.9996], ["Si", 0.9976, 0.0048, 0.9994], ["Si", 0.1639, 0.3299, 0.0002], ["Si", 0.3268, 0.6637, 0.0011], ["Si", 0.3319, 0.1597, 0.9989], ["Si", 0.4966, 0.4991, 0.9981], ["Si", 0.6687, 0.8311, 0.9984], ["Si", 0.505, 0.003, 0.9986], ["Si", 0.6699, 0.3368, 0.0013], ["Si", 0.8282, 0.6594, 0.999], ["Si", 0.8379, 0.1681, 0.0017], ["C", 0.1667, 0.6719, 0.0149], ["C", 0.3372, 0.0003, 0.0142], ["C", 0.1683, 0.1656, 0.0135], ["C", 0.3305, 0.498, 0.0133], ["C", 0.4993, 0.8315, 0.0119], ["C", 0.4983, 0.3314, 0.0121], ["C", 0.6652, 0.6634, 0.0131], ["C", 0.8316, 0.999, 0.0145], ["C", 0.6703, 0.1693, 0.0135], ["C", 0.8351, 0.5009, 0.015], ["C", 0.9975, 0.8334, 0.0107], ["C", 0.0021, 0.3353, 0.0151], ["Si", 0.1671, 0.6684, 0.0557], ["Si", 0.3343, 0.9999, 0.0551], ["Si", 0.1672, 0.1665, 0.0549], ["Si", 0.3328, 0.4993, 0.0549], ["Si", 0.4998, 0.8329, 0.0543], ["Si", 0.4991, 0.3327, 0.0544], ["Si", 0.6663, 0.6659, 0.0545], ["Si", 0.8328, 0.9993, 0.0553], ["Si", 0.6672, 0.167, 0.0551], ["Si", 0.8334, 0.5003, 0.0558], ["Si", 0.999, 0.8333, 0.0542], ["Si", 0.0005, 0.3336, 0.0558], ["C", 0.1667, 0.5, 0.0689], ["C", 0.3333, 0.8333, 0.0689], ["C", 0.1667, 1.0, 0.0689], ["C", 0.3333, 0.3333, 0.0689], ["C", 0.5, 0.6667, 0.0689], ["C", 0.5, 0.1667, 0.0689], ["C", 0.6667, 0.5, 0.0689], ["C", 0.8333, 0.8333, 0.0689], ["C", 0.6667, 1.0, 0.0689], ["C", 0.8333, 0.3333, 0.0689], ["C", 0.0, 0.6667, 0.0689], ["C", 0.0, 0.1667, 0.0689], ["Si", 0.1667, 0.5, 0.1104], ["Si", 0.3333, 0.8333, 0.1104], ["Si", 0.1667, 1.0, 0.1104], ["Si", 0.3333, 0.3333, 0.1104], ["Si", 0.5, 0.6667, 0.1104], ["Si", 0.5, 0.1667, 0.1104], ["Si", 0.6667, 0.5, 0.1104], ["Si", 0.8333, 0.8333, 0.1104], ["Si", 0.6667, 1.0, 0.1104], ["Si", 0.8333, 0.3333, 0.1104], ["Si", 0.0, 0.6667, 0.1104], ["Si", 0.0, 0.1667, 0.1104], ["C", 0.1667, 0.6667, 0.1242], ["C", 0.3333, 0.0, 0.1242], ["C", 0.1667, 0.1667, 0.1242], ["C", 0.3333, 0.5, 0.1242], ["C", 0.5, 0.8333, 0.1242], ["C", 0.5, 0.3333, 0.1242], ["C", 0.6667, 0.6667, 0.1242], ["C", 0.8333, 0.0, 0.1242], ["C", 0.6667, 0.1667, 0.1242], ["C", 0.8333, 0.5, 0.1242], ["C", 0.0, 0.8333, 0.1242], ["C", 0.0, 0.3333, 0.1242], ["Si", 0.1667, 0.6667, 0.1656], ["Si", 0.3333, 0.0, 0.1656], ["Si", 0.1667, 0.1667, 0.1656], ["Si", 0.3333, 0.5, 0.1656], ["Si", 0.5, 0.8333, 0.1656], ["Si", 0.5, 0.3333, 0.1656], ["Si", 0.6667, 0.6667, 0.1656], ["Si", 0.8333, 0.0, 0.1656], ["Si", 0.6667, 0.1667, 0.1656], ["Si", 0.8333, 0.5, 0.1656], ["Si", 0.0, 0.8333, 0.1656], ["Si", 0.0, 0.3333, 0.1656], ["C", 1.0, 0.5, 0.1793], ["C", 0.1667, 0.8333, 0.1793], ["C", 0.0, 0.0, 0.1793], ["C", 0.1667, 0.3333, 0.1793], ["C", 0.3333, 0.6667, 0.1793], ["C", 0.3333, 0.1667, 0.1793], ["C", 0.5, 0.5, 0.1793], ["C", 0.6667, 0.8333, 0.1793], ["C", 0.5, 1.0, 0.1793], ["C", 0.6667, 0.3333, 0.1793], ["C", 0.8333, 0.6667, 0.1793], ["C", 0.8333, 0.1667, 0.1793], ["Si", 1.0, 0.5, 0.2208], ["Si", 0.1667, 0.8333, 0.2208], ["Si", 0.0, 0.0, 0.2208], ["Si", 0.1667, 0.3333, 0.2208], ["Si", 0.3333, 0.6667, 0.2208], ["Si", 0.3333, 0.1667, 0.2208], ["Si", 0.5, 0.5, 0.2208], ["Si", 0.6667, 0.8333, 0.2208], ["Si", 0.5, 1.0, 0.2208], ["Si", 0.6667, 0.3333, 0.2208], ["Si", 0.8333, 0.6667, 0.2208], ["Si", 0.8333, 0.1667, 0.2208], ["C", 0.1667, 0.6667, 0.2346], ["C", 0.3333, 0.0, 0.2346], ["C", 0.1667, 0.1667, 0.2346], ["C", 0.3333, 0.5, 0.2346], ["C", 0.5, 0.8333, 0.2346], ["C", 0.5, 0.3333, 0.2346], ["C", 0.6667, 0.6667, 0.2346], ["C", 0.8333, 0.0, 0.2346], ["C", 0.6667, 0.1667, 0.2346], ["C", 0.8333, 0.5, 0.2346], ["C", 0.0, 0.8333, 0.2346], ["C", 0.0, 0.3333, 0.2346], ["H", 0.1667, 0.6667, 0.2581], ["H", 0.3333, 0.0, 0.2581], ["H", 0.1667, 0.1667, 0.2581], ["H", 0.3333, 0.5, 0.2581], ["H", 0.5, 0.8333, 0.2581], ["H", 0.5, 0.3333, 0.2581], ["H", 0.6667, 0.6667, 0.2581], ["H", 0.8333, 0.0, 0.2581], ["H", 0.6667, 0.1667, 0.2581], ["H", 0.8333, 0.5, 0.2581], ["H", 0.0, 0.8333, 0.2581], ["H", 0.0, 0.3333, 0.2581], ["O", 0.7963, 0.6626, 0.637], ["La", 0.4279, 0.8845, 0.8328], ["O", 0.9538, 0.8063, 0.9092], ["O", 0.2905, 0.106, 0.7814], ["O", 0.0177, 0.518, 0.9667], ["O", 0.2933, 0.3814, 0.7956], ["B", 0.1636, 0.1033, 0.7804], ["O", 0.9155, 0.5957, 0.8529], ["O", 0.4104, 0.5385, 0.7546], ["O", 0.9956, 0.0395, 0.9639], ["B", 0.3173, 0.1455, 0.855], ["O", 0.9271, 0.2677, 0.8845], ["B", 0.857, 0.5703, 0.8255], ["O", 0.9462, 0.2867, 0.7302], ["O", 0.8614, 0.7985, 0.7036], ["B", 0.0124, 0.3187, 0.7067], ["B", 0.1562, 0.2933, 0.6675], ["O", 0.6276, 0.3076, 0.6363], ["B", 0.7694, 0.4919, 0.9486], ["B", 0.0876, 0.6878, 0.7964], ["B", 0.1455, 0.5775, 0.9514], ["O", 0.1741, 0.327, 0.638], ["O", 0.3269, 0.7625, 0.8802], ["O", 0.5346, 0.02, 0.6354], ["O", 0.5262, 0.7867, 0.9095], ["O", 0.0219, 0.5213, 0.638], ["O", 0.4618, 0.7949, 0.6789], ["O", 0.5124, 0.8722, 0.7837], ["O", 0.4446, 0.3407, 0.7404], ["B", 0.1522, 0.8121, 0.7452], ["O", 0.4223, 0.282, 0.8486], ["O", 0.1936, 0.8628, 0.9634], ["O", 0.3645, 0.1792, 0.6358], ["O", 0.2982, 0.984, 0.9193], ["La", 0.5497, 0.2984, 0.7876], ["O", 0.7689, 0.791, 0.8133], ["B", 0.0389, 0.2664, 0.9003], ["B", 0.5613, 0.6658, 0.8619], ["B", 0.0534, 0.0353, 0.8333], ["O", 0.2287, 0.6095, 0.7251], ["O", 0.319, 0.1258, 0.963], ["O", 0.6432, 0.6235, 0.6791], ["B", 0.6673, 0.1011, 0.6502], ["O", 0.5234, 0.0268, 0.9635], ["La", 0.9526, 0.2199, 0.7823], ["O", 0.2835, 0.6359, 0.9654], ["O", 0.1813, 0.4971, 0.7727], ["O", 0.6427, 0.7512, 0.7221], ["B", 0.0033, 0.1761, 0.9544], ["B", 0.1817, 0.5931, 0.7522], ["O", 0.5336, 0.1067, 0.7228], ["B", 0.5661, 0.1457, 0.695], ["La", 0.0853, 0.7242, 0.8924], ["B", 0.2997, 0.4696, 0.7741], ["O", 0.517, 0.5445, 0.8797], ["O", 0.0788, 0.3608, 0.6818], ["B", 0.4129, 0.0638, 0.8969], ["O", 0.6357, 0.5417, 0.7627], ["B", 0.9119, 0.2724, 0.8539], ["O", 0.6945, 0.3598, 0.965], ["O", 0.0886, 0.9036, 0.6809], ["B", 0.494, 0.231, 0.6502], ["La", 0.6594, 0.4146, 0.8723], ["O", 0.7114, 0.4828, 0.8221], ["B", 0.2774, 0.9954, 0.9486], ["La", 0.5018, 0.8606, 0.7302], ["La", 0.6864, 0.1783, 0.93], ["La", 0.1716, 0.6569, 0.6764], ["B", 0.6579, 0.9593, 0.7882], ["O", 0.2667, 0.8716, 0.7273], ["O", 0.534, 0.5132, 0.6355], ["O", 0.9318, 0.957, 0.8495], ["La", 0.8168, 0.7845, 0.7648], ["O", 0.4822, 0.496, 0.9629], ["O", 0.9804, 0.1646, 0.9228], ["O", 0.1963, 0.2208, 0.6841], ["O", 0.1349, 0.307, 0.9641], ["La", 0.3728, 0.5394, 0.9252], ["O", 0.515, 0.2111, 0.9027], ["B", 0.9715, 0.7765, 0.6944], ["O", 0.3547, 0.6882, 0.6352], ["O", 0.7528, 0.9807, 0.7657], ["O", 0.4871, 0.1987, 0.6796], ["O", 0.4683, 0.6706, 0.8425], ["O", 0.1788, 0.1198, 0.8482], ["O", 0.9413, 0.6287, 0.7994], ["O", 0.7987, 0.1527, 0.6366], ["O", 0.113, 0.1456, 0.757], ["O", 0.666, 0.1242, 0.6795], ["O", 0.8665, 0.1764, 0.9657], ["O", 0.1803, 0.348, 0.8942], ["La", 0.81, 0.8756, 0.9205], ["O", 0.7763, 0.247, 0.8467], ["B", 0.7991, 0.8402, 0.8402], ["O", 0.052, 0.0421, 0.8032], ["B", 0.4494, 0.8408, 0.8965], ["O", 0.5499, 0.1342, 0.8221], ["O", 0.7112, 0.0359, 0.8146], ["O", 0.8129, 0.6223, 0.9629], ["O", 0.6178, 0.8121, 0.6371], ["O", 0.7866, 0.472, 0.9201], ["B", 0.5013, 0.4776, 0.7507], ["B", 0.0907, 0.9169, 0.651], ["B", 0.6993, 0.1795, 0.8187], ["O", 0.1563, 0.8487, 0.6364], ["O", 0.5072, 0.9924, 0.8955], ["O", 0.1915, 0.7449, 0.8156], ["O", 0.6832, 0.83, 0.9635], ["O", 0.0587, 0.8574, 0.7497], ["O", 0.1309, 0.6861, 0.7642], ["B", 0.4851, 0.77, 0.6515], ["O", 0.7629, 0.2659, 0.7927], ["O", 0.7069, 0.7768, 0.8644], ["La", 0.2872, 0.4128, 0.8456], ["O", 0.9784, 0.6577, 0.6974], ["B", 0.6612, 0.6027, 0.6506], ["La", 0.2704, 0.1178, 0.7216], ["B", 0.7122, 0.7235, 0.701], ["O", 0.0269, 0.9839, 0.637], ["O", 0.331, 0.0371, 0.8684], ["O", 0.1489, 0.5732, 0.9224], ["O", 0.0196, 0.2961, 0.835]]}, "definitions": "The barrier for holes is the channel's valence edge less the insulator's, and that for electrons is the insulator's conduction edge less the channel's. By our own rule, the glass's valence edge passes over one filled level for every 20 anions, which in oxides usually puts it 0.2 to 0.7 eV under the highest, and with nitrogen can put it further. Its conduction edge passes over up to as many empty levels that are spread over fewer than ten atoms.", "run_times": ["r²SCAN and HSE06 on the channel's crystal (8 atoms): 8 s on 16 vCPUs (Intel Xeon).", "melt, quench and vibrations of the glass with PET-MAD, 6 runs (115 atoms): 2,564 to 2,788 s each on 4 vCPUs (AMD EPYC).", "r²SCAN relaxation of the glass in the DFT code, 6 runs (115 atoms): 233 to 749 s each on 16 vCPUs (AMD EPYC).", "levels of the glass in the DFT code, once with HSE06 and twice with dielectric-dependent PBE0, 6 runs (115 atoms): 263 to 948 s each on 16 vCPUs (AMD EPYC, Intel Xeon).", "melt and quench of the insulator on the channel with PET-MAD, 10 runs (290 atoms): 742 to 2,698 s each on 16 vCPUs (AMD EPYC, Intel Xeon).", "r²SCAN relaxation of the stack in the DFT code, 10 runs (386 atoms): 237 to 485 s each on 16 vCPUs (AMD EPYC, Intel Xeon)."]}